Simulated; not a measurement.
{"formula": "YSc2Mg", "space_group": "Immm", "property": "orbital make-up of the electronic states", "method": {"name": "r²SCAN, with Löwdin's projections of the states", "program": "our DFT code", "known_error": "In our tests on 61 crystals, our DFT code and VASP agreed within 0.05 eV on a centre and 1 point on a share nine times in ten, but another choice of orbitals often changes a share by 10 to 60% of itself, and typically moves a centre by 0.1 eV, or by 0.3 for an early metal's d and 0.7 for a metal's p."}, "notes": ["Our DFT code projects the states on free atoms' orbitals, made orthogonal by Löwdin's method, and our own script averages over energy, so counts and shares are approximate.", "A shell's centre is the mean energy of the middle 80% of its filled states, over all its element's atoms, and its marks are the means around their 10% and 90% points. Its count includes its share of the bonds, so a formally empty shell has one too.", "Energies are from the Fermi level, and states are counted down to −17 eV. A shell may have gaps between its marks, so its centre is a mean and needn't be a level. Weight in a distant band can pull a mark far out, and the centre too.", "Densities of states are of both spins, and are converged to about 5%, except beside narrow peaks and in dips. Those at the Fermi level are averaged over about 0.1 eV, so beside a steep edge they take in its tail.", "The rest of the states lies in shells that aren't named, such as most elements' outer s, or in no orbital, as between the atoms. Most metals' empty p shells aren't projected on, so their neighbours' counts and shares take in part of that weight.", "The d shells of Y and Sc are wide enough to take in part of the neighbours' states, so their weight in the filled states and at the Fermi level can be too high."], "caution": "The crystal's structure or ground state is in some doubt; see the notes after the results.", "structure": {"cell": {"a": 3.649, "b": 5.297, "c": 10.891}, "sites": [["Y", "2a", 0, 0, 0], ["Sc", "4j", 0.5, 0, 0.2722], ["Mg", "2c", 0.5, 0.5, 0]], "relaxed_in": "r²SCAN", "starting_structure": "a calculated one from the Alexandria database"}, "values": {"filled_shells": {"Y 4d": {"electrons_per_atom": 2.4, "centre_eV": -0.99, "lower_mark_eV": -2.6, "upper_mark_eV": -0.2}, "Sc 3d": {"electrons_per_atom": 1.8, "centre_eV": -0.75, "lower_mark_eV": -2.0, "upper_mark_eV": -0.1}}, "states_at_the_fermi_level_per_eV_per_atom": 1.29, "mean_states_per_eV_per_atom_in_ranges_from_the_fermi_level": {"−1.5 to 0 eV": 1.04, "−0.3 to 0 eV": 1.4, "0 to 0.3 eV": 1.09, "0 to 1.5 eV": 1.19}, "shares_at_the_fermi_level_percent": {"Sc 3d": 54, "Y 4d": 26, "the rest": 20}, "states_at_the_fermi_level_per_eV_per_atom_of_its_element": {"Y 4d": 1.35, "Sc 3d": 1.38}}, "ground_state": {"method": "r²SCAN", "program": "our DFT code", "energy_above_hull_meV_per_atom": 69, "magnetic_order": "antiferromagnetic"}, "notes_on_the_results": {"notes": ["Within 1.5 eV of the Fermi level the density of states, per eV and atom and averaged over about 0.1 eV, is highest (2.28) at the upper end of that range. Within 1.5 eV of the Fermi level it is lowest (0.57) at −1.35 eV.", "The remaining notes are on the crystal's structure and ground state.", "Only some starts reach its moments, and DFT often gives such a metal moments that the real one lacks, so this one's may not be real."]}, "run_times": {"this_property": ["Our DFT code, r²SCAN single point with density of states (8 atoms, 294 k-points, 1,859-point k-mesh for the density of states, spin-polarised): 69 s on 16 vCPUs (Intel Xeon)."]}}